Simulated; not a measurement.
{"formula": "LaHgO2Br", "space_group": "P2_1/m", "property": "spin–orbit splittings at the band edges", "method": {"name": "r²SCAN with spin–orbit coupling", "program": "dft", "known_error": "In our tests on 11 semiconductors with no atom heavier than tellurium, r²SCAN's split-off energies were typically 5% under the measured ones (in Carrier and Wei, arXiv:cond-mat/0403409), while its gaps are usually too narrow, and its spin splittings have had only one test against measurement (Sakano et al., arXiv:1205.3005)."}, "notes": ["The bands, and so the gap, were made self-consistent with spin–orbit coupling, with no atom moved.", "The crystal has an inversion, which with time reversal keeps every level twofold, so no band's spins are split.", "Coordinates of k are in the reciprocal axes of the conventional cell.", "The remaining notes are on the crystal's structure and ground state.", "The gap in r²SCAN is typically 20 to 30% too narrow, by our tests."], "values": {"r²SCAN_gap_without_the_coupling_eV": 2.95, "r²SCAN_gap_with_the_coupling_eV": 2.95, "valence_top_at": "near k = (0.5, 0.17, −0.5)", "conduction_bottom_at": "Γ", "valence_spin_splitting_meV": 0, "valence_spin_splitting_coefficient_α_eV_Å": 0, "conduction_spin_splitting_meV": 0, "conduction_spin_splitting_coefficient_α_eV_Å": 0}, "structure": {"cell": {"a": 6.765, "b": 3.847, "c": 7.946, "beta": 98.17}, "sites": [["La", "2e", 0.1278, 0.25, 0.2071], ["Hg", "2e", 0.3766, 0.25, 0.8456], ["O", "2e", 0.0872, 0.25, 0.8875], ["O", "2e", 0.6718, 0.25, 0.8431], ["Br", "2e", 0.7641, 0.25, 0.455]], "relaxed_in": "r²SCAN", "starting_structure": "a calculated one from the Alexandria database"}, "ground_state": {"method": "r²SCAN", "program": "dft", "energy_above_hull_meV_per_atom": 20, "magnetic_order": "none"}, "notes_on_the_results": {"notes": ["Without the coupling, neither edge is a threefold level that lies clear of the other bands, so no split-off energy is given."]}, "run_times": {"this_property": ["r²SCAN+SOC single point with band energies (10 atoms, 48 k-points, with a search for the band edges over many further k-points): 14 s on 16 vCPUs (Intel Xeon)."]}}